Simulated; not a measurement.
{"formula": "UP2S6", "space_group": "P4_2/m", "property": "magnetic ground state among collinear orders", "method": {"name": "r²SCAN+rVV10", "program": "dft", "known_error": "On compounds of Ce, Yb and the actinides in our tests, it told rightly whether a magnet has a net moment or is an antiferromagnet in 29 of 41, and gave moments to 30 of 43 that have no magnetic order."}, "notes": ["The moments are spins alone, and a site's is that within a sphere whose radius is about 0.4 of its atom's shortest bond.", "The values with spin–orbit coupling rest on a further run, with no atom moved and the spins started along c. All the others leave it out.", "A partly filled 5f shell has several states in r²SCAN, and a calculation can end in one that is up to 0.1 eV per atom above the lowest, with another gap and another ranking of the magnetic orders.", "The moments on uranium are the spins alone, without the orbital moment, which opposes the spin and is usually as large or larger. The real moments on uranium, and their order, may be quite different, or they may vanish.", "r²SCAN puts the filled 5f levels of uranium too high and the empty ones too low, so the real gap may be much wider than r²SCAN's.", "The ground state's two gaps alone don't show whether spin–orbit coupling has inverted the bands.", "With spin–orbit coupling a gap in r²SCAN+rVV10 is usually too narrow, unless the bands are inverted, so it needn't be nearer the real one than the gap without."], "caution": "Some of these results are doubtful; see the notes after them.", "structure": {"cell": {"a": 6.825, "c": 9.769}, "sites": [["U", "2e", 0, 0, 0.25], ["P", "4j", 0.0597, 0.3467, 0], ["S", "4j", 0.1831, 0.8271, 0], ["S", "8k", 0.218, 0.3203, 0.1731]], "relaxed_in": "r²SCAN+rVV10", "starting_structure": "a calculated one from the Materials Project"}, "values": {"magnetic_order": "ferromagnetic", "net_moment_μB_per_formula_unit": 2.0, "magnetisation_T": 0.1, "site_moments_μB": {"U": 1.94}, "with_spin_orbit": {"sizes_of_spin_moments_μB": {"U": 1.79}, "net_spin_moment_μB_per_formula_unit": 1.87}, "without_it_on_the_same_k_points": {"sizes_of_spin_moments_μB": {"U": 1.94}, "net_spin_moment_μB_per_formula_unit": 2.0}}, "ground_state": {"method": "r²SCAN+rVV10", "program": "dft", "energy_above_hull_meV_per_atom": 0}, "notes_on_the_results": {"notes": ["By their coarse meshes of k-points, the list's energies can be several meV off.", "This is the lowest state found from ten collinear starts. The list's distances and energies, per U, are from rougher runs with fewer k-points, on the structure relaxed from parallel spins. With the full k-points, and relaxed only where that promised a gain, the best other state lies 2.4 meV per U higher. The list leaves out further states, from +56 up."]}}